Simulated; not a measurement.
{"reaction": "[Co(C₂H₃O₂)₂(H₂O)₄] + C₂H₃O₂⁻ ⇌ [Co(C₂H₃O₂)₃(H₂O)₃]⁻ + H₂O", "what": "Binding of C₂H₃O₂⁻, to give Co(II) with 3 × acetate, at a net charge of −1", "ligand": {"name": "acetate", "as_a_neutral_molecule": "C₂H₄O₂", "SMILES_without_its_movable_protons,_and_with_its_donors_numbered": "[O-:1]C(C)=[O:2]"}, "about": "An equilibrium in water at 25 °C and infinite dilution, of the sort that decides what wet etches, cleans and polishes dissolve and keep in solution. A complex here has one central atom, and is given in its lowest form found, with whatever number of bound waters that has. Ions and ligands are crossed to fill series, so many of these species would really precipitate, polymerise or react further, or form too slowly to be seen, and none of that is considered.", "series": ["Binding of C₂H₃O₂⁻, to give M(II) with 3 × acetate, at a net charge of −1", "Binding of L, with a charge of −1, to give Co(II) with 3 × L, at a net charge of −1", "Binding of C₂H₃O₂⁻, to give Co(II) with n × acetate, at a net charge of +2 − n"], "method": {"solvent": "There are two models of the water, both inside a continuum. The fuller one gives each solute 12 explicit outer waters, beyond any that are bound to its centre. The other has no outer waters. The continuum has no hydrogen bonds, and hydrates small or highly charged ions too weakly, so without outer waters a reaction that neutralises charge is often too favourable by many powers of ten.", "structures": "The learned potential OrbMol-v2, with a cheap continuum and corrections from DFT, searched the number of bound waters, the donors, the protons' places, the shape and the conformation. The lowest forms were then relaxed in B3LYP-D4 by PySCF, in C-PCM water with SMD's radii, with def2-SVP on H to F, def2-TZVP on heavier atoms (less the main groups' f functions), and diffuse functions on N, chalcogens and halogens. They were ranked by their free energy in ωB97M-V, the main method, less 8 kJ/mol for each bound water, which is our estimate of its gain from outer waters. The lowest was given outer waters, as were any close second and any likely form with one or two more bound waters, which may last only among outer ones. The lowest of those was then taken, by that method and the potential's vibrations, or by DFT's own where those were in doubt. It's used in every method. The model with no outer waters uses the form from which that cluster was begun, which needn't be its own lowest. Except under its clusters, a species is described below as it is with no outer waters.", "outer_waters": "The learned potential searched about 250 arrangements of the outer waters on that form, and B3LYP-D4 relaxed the whole of the likeliest cluster in which the solute keeps its protons and ligands. Its vibrations are from one-sided differences of DFT's forces, less the potential's estimate of their anharmonic error. A solute X has the chemical potential of X(H₂O)₁₂, less that of (H₂O)₁₂ at a twelfth of the liquid's concentration. One minimum so stands for the liquid's many arrangements. Bound waters may come off as it relaxes, which leaves more than 12 outer ones, and those further ones are subtracted at water's own chemical potential. The solute's conformation isn't searched again among the waters, so it may keep an inner hydrogen bond that they would really open. A free ligand, or an ion with only water's ligands, usually has the mean of two or three independent searches. Any CCSD(T) value with outer waters is ωB97M-V's, plus what CCSD(T) changes in the reaction without them, in which each proton is for this counted as H₃O⁺ less H₂O. There is none if a species has another form among the waters.", "free_energies": "All methods share the terms for nuclear motion: a rigid rotor with B3LYP-D4's unscaled harmonic vibrations, from differences of its forces, with Grimme's free-rotor entropy for modes under about 100 cm⁻¹. Small imaginary wavenumbers, which waters' nearly free turns often give, count as real. The terms include the spin's multiplicity and the symmetry number, which for a complex and its clusters is that of its donors on the nearest ideal polyhedron, halved if it's chiral and its ligand isn't. A linear complex has the whole molecule's, if that is larger. Other forms, conformers and orbital degeneracy aren't counted. Solutes are at 1 mol/L, and water is the pure liquid.", "stand_ins": "So it searched again, with a closed-shell element standing in for the centre, for the forms and outer waters of [Co(C₂H₃O₂)₃(H₂O)₃]⁻. DFT relaxed both results with the real element, and the second was taken if it was clearly lower or a new form.", "energies": "Final energies are single points by PySCF, in the def2-TZVPD basis with density fitting, in SMD's continuum of water at 25 °C, with SMD18's radii for Br and I and at least 2 Å for each metal. Elements past Kr have def2's scalar-relativistic core potentials, and there is no other relativity, no spin–orbit coupling and no counterpoise correction. The second continuum is C-PCM, with 1.2 times the van der Waals radii (1.32 Å for H, and at least 2.4 Å for metals) and no surface tensions. The values in a vacuum are on the same structures. There most ions with two or more negative charges don't bind their last electrons, which only the basis holds in. Open shells are unrestricted. Several fillings of the centre's open shell were tried where its levels lie close.", "water": "With outer waters, a water molecule's chemical potential is the step from (H₂O)₁₂ to (H₂O)₁₃, by the means of about 16 searches of each. Without them, it's that of one molecule in the continuum, at 55.34 mol/L.", "properties": "Charges, spins and Wiberg's bond orders are of ωB97M-V's orbitals in SMD, in intrinsic atomic orbitals that are built on the free atoms' Hartree–Fock orbitals. The frontier levels are that calculation's too, where the lowest empty one is often a diffuse state, and the dipole is about the centre of mass.", "tests": "Of 464 species that were searched again with twice the starts, 13 came out over 14 kJ/mol lower with outer waters, which is 2.5 powers of ten in a constant, and 13 as much higher. The largest fall was 25 kJ/mol. Of 925 searches of outer waters on ions that had several, 1 ended over 25 kJ/mol above their middle one, or the lower of two. Such a stray is left out, but wouldn't be noticed in a complex with a ligand, which nearly always has only one. In 189 reactions with no outer waters, ωB97M-V/def2-QZVPPD was 2.9 kJ/mol from the main method on average (4.2% of their free energies' mean size). In 189 reactions with no outer waters, ωB97M-V by Psi4 was 0.9 kJ/mol from the main method on average (1.3% of their free energies' mean size).", "runs": "The runs below include those on rival forms, whose warnings needn't apply to the forms that are used."}, "results": [{"model": "with 12 outer waters", "equation": "[Co(C₂H₃O₂)₂(H₂O)₄] + C₂H₃O₂⁻ ⇌ [Co(C₂H₃O₂)₃(H₂O)₃]⁻ + H₂O", "known_error": "Against 553 binding constants that were measured, or follow from measured constants, ωB97M-V's values with 12 outer waters were 2.5 powers of ten off on average (50% of their mean size), with a mean error of +1.8. The other methods' average misses were: PBE0-D3(BJ) 3.3, r²SCAN-D4 2.9, CCSD(T) 2.5 (on 131). Between like-charged cases that differ only in the ion or the ligand, the 2741 changes were off by 67% of their measured mean size, and 92% of the 1754 of a power of ten or more had the right sign. Within one oxidation state, the 2708 changes were off by 67% of their measured mean size, and 92% of the 1736 of a power of ten or more had the right sign. The check of ωB97M-V, whose marks were 2 powers of ten, 50% and 85%, was missed. For the 270 with a ligand that we class, like this one, as binding by one donor, the mean error was +0.3, with a standard deviation of 1.9. For the 16 with this case's charges, the mean error was −0.1, with a standard deviation of 2.0. For the 52 with this ion, the mean error was +2.8, with a standard deviation of 2.4. For the 17 with this ligand, the mean error was +0.6, with a standard deviation of 1.3.", "scatter": "Independent searches of one solute's outer waters scatter by about 6 kJ/mol, which here is a standard deviation of about 1.5 in the value.", "log₁₀ K of binding": {"ωB97M-V": 1.6, "PBE0-D3(BJ)": 1.7, "r²SCAN-D4": 1.4}, "agreement": "The 3 methods agree in sign, and span 0.3, or 19% of ωB97M-V's value. They share the structures and the model of the water, whose errors aren't in that spread."}, {"model": "with no outer waters", "equation": "[Co(C₂H₃O₂)₂(H₂O)₄] + C₂H₃O₂⁻ ⇌ [Co(C₂H₃O₂)₃(H₂O)₃]⁻ + H₂O", "known_error": "Against 553 binding constants that were measured, or follow from measured constants, ωB97M-V's values with no outer waters were 9.3 powers of ten off on average (185% of their mean size), with a mean error of +9.3. The other methods' average misses were: PBE0-D3(BJ) 10.0, r²SCAN-D4 10.1, LC-ωPBE-D3(BJ) 10.4, CCSD(T) 9.1 (on 188). Between like-charged cases that differ only in the ion or the ligand, the 2741 changes were off by 121% of their measured mean size, and 93% of the 1754 of a power of ten or more had the right sign. Within one oxidation state, the 2708 changes were off by 120% of their measured mean size, and 93% of the 1736 of a power of ten or more had the right sign. The check of ωB97M-V, whose marks were 2 powers of ten, 50% and 85%, was missed. For the 270 with a ligand that we class, like this one, as binding by one donor, the mean error was +6.9, with a standard deviation of 5.1. For the 16 with this case's charges, the mean error was +8.7, with a standard deviation of 4.2. For the 52 with this ion, the mean error was +7.8, with a standard deviation of 5.1. For the 17 with this ligand, the mean error was +5.8, with a standard deviation of 2.4.", "log₁₀ K of binding": {"ωB97M-V": 4.1, "PBE0-D3(BJ)": 4.5, "r²SCAN-D4": 5.1, "LC-ωPBE-D3(BJ)": 4.2}, "agreement": "The 4 methods agree in sign, and span 1.0, or 24% of ωB97M-V's value. They share the structures and the model of the water, whose errors aren't in that spread.", "in_another_continuum": {"ωB97M-V in C-PCM": 6.7}}], "free_energy's_parts_kJ_per_mol": {"ωB97M-V energy in a vacuum": -165.7, "ωB97M-V SMD solvation": 123.7, "B3LYP-D4 nuclear motion, with spin and symmetry": 18.9, "total with no outer waters": -23.2, "ωB97M-V change to the model with outer waters": 14.1, "total with 12 outer waters": -9.0}, "species": [{"species": "[Co(C₂H₃O₂)₂(H₂O)₄]", "spin": "quartet", "spins_tried": ["quartet"], "ωB97M-V_⟨S²⟩": 3.755, "coordination_number": 6, "shape": "octahedral", "opposite_each_other": ["H₂O and H₂O", "H₂O and H₂O", "carboxyl O of C₂H₃O₂ and carboxyl O of C₂H₃O₂"], "bonds_to_the_centre": [{"donor": "carboxyl O of C₂H₃O₂", "B3LYP-D4_lengths_Å": [2.061, 2.082], "ωB97M-V_bond_orders": [0.2, 0.19]}, {"donor": "H₂O", "B3LYP-D4_lengths_Å": [2.135, 2.161, 2.175, 2.178], "ωB97M-V_bond_orders": [0.16, 0.14, 0.14, 0.14]}], "ωB97M-V_charges_e": {"Co": 1.41, "C₂H₃O₂, on average": -0.76, "H₂O, on average": 0.03}, "ωB97M-V_spin_on_the_centre": 2.79, "most_positive_proton": {"on": "O", "ωB97M-V_charge_e": 0.43, "B3LYP-D4_bond_length_Å": 0.971}, "ωB97M-V_levels_eV": {"highest filled": -9.602, "lowest empty": 0.659}, "ωB97M-V_dipole_D": 4.06, "ωB97M-V_SMD_solvation_energy_kJ_per_mol": -111.7, "B3LYP-D4_zero_point_energy_kJ_per_mol": 525.3, "symmetry_number": 8, "searched": {"relaxations by the learned potential": 220, "constitutions ranked by DFT": 25, "forms that DFT began to relax": 9}, "other_forms": [{"form": "[Co(C₂H₃O₂)₂(H₂O)₃]", "spin": "quartet", "shape": "octahedral", "donors": {"carboxyl O of C₂H₃O₂": 3, "H₂O": 3}, "free_energy_above_it_with_no_outer_waters_kJ_per_mol": {"ωB97M-V": -5.1, "PBE0-D3(BJ)": -5.7, "r²SCAN-D4": -3.7, "LC-ωPBE-D3(BJ)": -10.0}}, {"form": "[Co(C₂H₃O₂)₂(H₂O)₂]", "spin": "quartet", "shape": "octahedral", "donors": {"carboxyl O of C₂H₃O₂": 4, "H₂O": 2}, "free_energy_above_it_with_no_outer_waters_kJ_per_mol": {"ωB97M-V": -8.0, "PBE0-D3(BJ)": -6.6, "r²SCAN-D4": -2.4, "LC-ωPBE-D3(BJ)": -15.5}}], "forms_compared_with_outer_waters": {"about": "Each is from its own search, and as DFT left it. Their free energies are by ωB97M-V and the learned potential's vibrations, and are unsure by about 10 kJ/mol. ", "forms": [{"form": "[Co(C₂H₃O₂)₂(H₂O)₄]", "spin": "quartet", "shape": "octahedral", "donors": {"carboxyl O of C₂H₃O₂": 2, "H₂O": 4}, "free_energy_kJ_per_mol": 0}, {"form": "[Co(C₂H₃O₂)₂(H₂O)₃]", "spin": "quartet", "shape": "octahedral", "donors": {"carboxyl O of C₂H₃O₂": 3, "H₂O": 3}, "free_energy_kJ_per_mol": 5}]}, "its_clusters_with_outer_waters": [{"hydrogen_bonds_given_to_the_outer_waters": 6, "hydrogen_bonds_taken_from_them": 8, "ωB97M-V_charge_on_them_e": -0.04, "B3LYP-D4_bonds_to_the_centre_Å": {"carboxyl O of C₂H₃O₂": [2.122, 2.131], "H₂O": [2.108, 2.143, 2.153, 2.16]}, "ωB97M-V_chemical_potential_less_that_with_no_outer_waters_kJ_per_mol": -18.0}]}, {"species": "C₂H₃O₂⁻", "spin": "singlet", "ωB97M-V_most_negative_donor's_charge_e": -0.8, "ωB97M-V_levels_eV": {"highest filled": -9.431, "lowest empty": 1.207}, "ωB97M-V_dipole_D": 5.56, "ωB97M-V_SMD_solvation_energy_kJ_per_mol": -301.2, "B3LYP-D4_zero_point_energy_kJ_per_mol": 126.5, "symmetry_number": 1, "searched": {"relaxations by the learned potential": 132, "constitutions ranked by DFT": 1, "forms that DFT began to relax": 1}, "its_clusters_with_outer_waters": [{"hydrogen_bonds_given_to_the_outer_waters": 0, "hydrogen_bonds_taken_from_them": 5, "ωB97M-V_charge_on_them_e": -0.38, "ωB97M-V_chemical_potential_less_that_with_no_outer_waters_kJ_per_mol": -10.3}, {"hydrogen_bonds_given_to_the_outer_waters": 0, "hydrogen_bonds_taken_from_them": 6, "ωB97M-V_charge_on_them_e": -0.39, "ωB97M-V_chemical_potential_less_that_with_no_outer_waters_kJ_per_mol": -15.6}, {"hydrogen_bonds_given_to_the_outer_waters": 0, "hydrogen_bonds_taken_from_them": 5, "ωB97M-V_charge_on_them_e": -0.39, "ωB97M-V_chemical_potential_less_that_with_no_outer_waters_kJ_per_mol": -14.6}]}, {"species": "[Co(C₂H₃O₂)₃(H₂O)₃]⁻", "spin": "quartet", "spins_tried": ["quartet"], "ωB97M-V_⟨S²⟩": 3.755, "coordination_number": 6, "shape": "octahedral", "opposite_each_other": ["H₂O and H₂O", "H₂O and carboxyl O of C₂H₃O₂", "carboxyl O of C₂H₃O₂ and carboxyl O of C₂H₃O₂"], "bonds_to_the_centre": [{"donor": "carboxyl O of C₂H₃O₂", "B3LYP-D4_lengths_Å": [2.099, 2.101, 2.105], "ωB97M-V_bond_orders": [0.18, 0.18, 0.18]}, {"donor": "H₂O", "B3LYP-D4_lengths_Å": [2.154, 2.157, 2.159], "ωB97M-V_bond_orders": [0.15, 0.15, 0.15]}], "ωB97M-V_charges_e": {"Co": 1.39, "C₂H₃O₂, on average": -0.77, "H₂O, on average": -0.03}, "ωB97M-V_spin_on_the_centre": 2.79, "most_positive_proton": {"on": "O", "ωB97M-V_charge_e": 0.414, "B3LYP-D4_bond_length_Å": 0.969}, "ωB97M-V_levels_eV": {"highest filled": -9.36, "lowest empty": 0.803}, "ωB97M-V_dipole_D": 2.96, "ωB97M-V_SMD_solvation_energy_kJ_per_mol": -258.4, "B3LYP-D4_zero_point_energy_kJ_per_mol": 592.2, "symmetry_number": 2, "searched": {"relaxations by the learned potential": 528, "constitutions ranked by DFT": 48, "forms that DFT began to relax": 18}, "other_forms": [{"form": "[Co(C₂H₃O₂)₃(H₂O)]⁻", "spin": "quartet", "shape": "octahedral", "donors": {"carboxyl O of C₂H₃O₂": 5, "H₂O": 1}, "free_energy_above_it_with_no_outer_waters_kJ_per_mol": {"ωB97M-V": -13.4, "PBE0-D3(BJ)": -11.6, "r²SCAN-D4": -7.8, "LC-ωPBE-D3(BJ)": -20.5}}, {"form": "[Co(C₂H₃O₂)₃(H₂O)₂]⁻", "spin": "quartet", "shape": "octahedral", "donors": {"carboxyl O of C₂H₃O₂": 4, "H₂O": 2}, "free_energy_above_it_with_no_outer_waters_kJ_per_mol": {"ωB97M-V": -1.7, "PBE0-D3(BJ)": 0.6, "r²SCAN-D4": 3.7, "LC-ωPBE-D3(BJ)": -4.4}}], "B3LYP-D4_harmonic_wavenumbers_cm⁻¹": "43i 30i 15 22 34 40 48 53 57 92 106 115 131 136 143 161 167 174 185 204 233 251 261 274 283 301 309 428 441 446 502 508 510 577 586 593 624 625 625 662 663 664 918 920 920 1002 1013 1014 1022 1024 1024 1044 1045 1045 1341 1342 1343 1402 1402 1403 1426 1426 1428 1452 1454 1458 1538 1543 1551 1600 1602 1604 2993 2996 3016 3042 3042 3042 3122 3123 3123 3158 3158 3158 3803 3804 3807", "B3LYP-D4_atoms_Å": "Co 0.000 0.000 0.000; O -0.044 -1.676 1.263; C -0.982 -2.122 2.000; C -0.739 -3.456 2.675; O -2.072 -1.517 2.195; H -0.485 -4.212 1.916; H -1.614 -3.786 3.249; H 0.129 -3.368 3.348; O -1.067 -1.012 -1.501; C -0.615 -1.561 -2.557; C -1.638 -2.147 -3.509; O 0.613 -1.649 -2.836; H -2.155 -2.981 -3.009; H -2.399 -1.389 -3.749; H -1.170 -2.512 -4.432; O 0.105 1.664 -1.286; C 0.778 2.738 -1.164; C 0.742 3.700 -2.334; O 1.460 3.031 -0.143; H 1.286 4.627 -2.114; H 1.191 3.211 -3.214; H -0.303 3.933 -2.589; O -1.882 0.679 0.806; O 1.900 -0.646 -0.797; O 1.089 1.063 1.525; H -2.098 -0.124 1.376; H -2.572 0.717 0.126; H 1.545 -1.089 -1.629; H 2.298 -1.353 -0.266; H 1.293 1.902 1.004; H 0.531 1.334 2.269", "forms_compared_with_outer_waters": {"about": "Each is from its own search, and as DFT left it. Their free energies are by ωB97M-V and the learned potential's vibrations, and are unsure by about 10 kJ/mol. ", "forms": [{"form": "[Co(C₂H₃O₂)₃(H₂O)₃]⁻", "spin": "quartet", "shape": "octahedral", "donors": {"carboxyl O of C₂H₃O₂": 3, "H₂O": 3}, "free_energy_kJ_per_mol": 0}, {"form": "[Co(C₂H₃O₂)₃(H₂O)]⁻", "spin": "quartet", "shape": "octahedral", "donors": {"carboxyl O of C₂H₃O₂": 5, "H₂O": 1}, "free_energy_kJ_per_mol": 20}]}, "its_clusters_with_outer_waters": [{"hydrogen_bonds_given_to_the_outer_waters": 3, "hydrogen_bonds_taken_from_them": 10, "ωB97M-V_charge_on_them_e": -0.35, "B3LYP-D4_bonds_to_the_centre_Å": {"carboxyl O of C₂H₃O₂": [2.116, 2.127, 2.13], "H₂O": [2.13, 2.133, 2.164]}, "ωB97M-V_chemical_potential_less_that_with_no_outer_waters_kJ_per_mol": -26.4}], "the_first_cluster's_B3LYP-D4_atoms_Å": "Co 0.000 0.000 0.000; O -0.075 -1.399 1.604; C -1.073 -1.831 2.264; C -0.880 -3.050 3.134; O -2.226 -1.309 2.201; H -1.169 -3.933 2.538; H -1.537 -3.008 4.013; H 0.167 -3.171 3.440; O -0.883 -1.395 -1.323; C -0.481 -1.715 -2.491; C -1.457 -2.450 -3.377; O 0.679 -1.450 -2.911; H -1.737 -3.398 -2.892; H -2.375 -1.853 -3.483; H -1.031 -2.656 -4.366; O 0.099 1.409 -1.590; C 0.861 2.420 -1.717; C 0.924 3.074 -3.077; O 1.537 2.898 -0.761; H 1.768 3.770 -3.152; H 0.990 2.307 -3.863; H -0.012 3.631 -3.240; O -1.911 0.761 0.555; O 1.925 -0.691 -0.708; O 0.941 1.382 1.324; H -2.183 0.066 1.209; H -2.596 0.727 -0.157; H 1.625 -0.957 -1.621; H 2.303 -1.519 -0.312; H 1.188 2.096 0.673; H 0.340 1.782 2.008; O 2.457 -1.754 2.715; H 1.541 -1.611 2.382; H 2.905 -0.887 2.573; O 3.010 -2.951 0.360; H 3.962 -2.990 0.184; H 2.928 -2.613 1.290; O -2.064 1.197 -3.290; H -1.816 0.814 -4.162; H -1.235 1.234 -2.759; O -3.303 -2.192 -0.394; H -3.195 -1.972 0.549; H -2.411 -1.984 -0.768; O 1.028 -1.009 -5.550; H 0.955 -1.216 -4.582; H 1.762 -0.380 -5.618; O 3.361 4.917 -1.042; H 2.683 4.203 -0.958; H 3.642 5.094 -0.132; O -2.573 0.693 4.108; H -3.464 1.062 4.011; H -2.536 -0.053 3.469; O 3.962 1.156 -0.584; H 3.447 1.979 -0.656; H 3.270 0.462 -0.700; O -3.850 0.433 -1.385; H -3.254 0.582 -2.161; H -3.804 -0.525 -1.183; O 3.480 0.789 2.216; H 3.886 0.872 1.327; H 2.548 1.055 2.031; O -0.641 2.440 3.233; H -1.344 1.821 3.558; H -0.122 2.665 4.020; O -1.429 0.188 -5.799; H -0.523 -0.208 -5.772; H -1.364 0.920 -6.431"}], "run_times": ["a search by a learned potential (OrbMol-v2, with a cheap continuum), with single points and forces by B3LYP-D4 in C-PCM water in PySCF, 2 runs (27 to 31 atoms): 868 to 2,402 s each on 16 vCPUs (AMD EPYC).", "relaxation of the likeliest forms by B3LYP-D4 in C-PCM water, in PySCF, 3 runs (27 to 31 atoms): 2,260 to 3,596 s each on 16 vCPUs (AMD EPYC).", "a search by a learned potential (OrbMol-v2, with a cheap continuum), with single points by B3LYP-D4 in C-PCM water in PySCF, 2 runs (3 to 7 atoms): 18 to 34 s each on 8 vCPUs (AMD EPYC, Intel Xeon).", "relaxation of the likeliest forms by B3LYP-D4 in C-PCM water, in PySCF, 2 runs (3 to 7 atoms): 17 to 29 s each on 4 vCPUs (AMD EPYC).", "vibrations by B3LYP-D4 in C-PCM water, in PySCF, 2 runs (3 to 7 atoms): 5 to 31 s each on 4 vCPUs (AMD EPYC).", "def2-TZVPD single points in PySCF, in four functionals in SMD water, and in ωB97M-V also in C-PCM and a vacuum, 6 runs (3 to 24 atoms): 11 to 1,429 s each on 4 vCPUs (AMD EPYC, Intel Xeon).", "def2-TZVPD single points in PySCF, in four functionals in SMD water, and in ωB97M-V also in C-PCM and a vacuum, 7 runs (25 to 31 atoms): 691 to 1,751 s each on 8 vCPUs (AMD EPYC).", "vibrations by B3LYP-D4 in C-PCM water, in PySCF, 4 runs (21 to 27 atoms): 542 to 1,381 s each on 16 vCPUs (AMD EPYC, Intel Xeon).", "a search of outer waters by a learned potential (OrbMol-v2, with a cheap continuum), 7 runs (43 to 67 atoms): 577 to 1,847 s each on 32 vCPUs (AMD EPYC, Intel Xeon).", "relaxation with outer waters by B3LYP-D4 in C-PCM water, in PySCF, 6 runs (60 to 67 atoms): 1,321 to 2,758 s each on 32 vCPUs (AMD EPYC, Intel Xeon).", "def2-TZVPD single points in PySCF, in three functionals in SMD water, 3 runs (60 to 63 atoms): 1,290 to 1,576 s each on 32 vCPUs (AMD EPYC).", "vibrations with outer waters by B3LYP-D4 in C-PCM water, in PySCF, 15 runs (43 to 67 atoms): 1,061 to 5,882 s each on 32 vCPUs (AMD EPYC, Intel Xeon).", "relaxation with outer waters by B3LYP-D4 in C-PCM water, in PySCF, 3 runs (43 atoms): 378 to 845 s each on 16 vCPUs (AMD EPYC).", "def2-TZVPD single points in PySCF, in three functionals in SMD water, 3 runs (43 atoms): 897 to 1,159 s each on 8 vCPUs (AMD EPYC).", "a search by a learned potential (OrbMol-v2, with a cheap continuum and a closed-shell stand-in for the centre), with single points and forces by B3LYP-D4 in C-PCM water in PySCF (31 atoms): 1,747 s on 16 vCPUs (Intel Xeon).", "vibrations by B3LYP-D4 in C-PCM water, in PySCF, 2 runs (28 to 31 atoms): 930 to 1,603 s each on 32 vCPUs (AMD EPYC, Intel Xeon).", "a search of outer waters by a learned potential (OrbMol-v2, with a cheap continuum), with a closed-shell stand-in for the centre, 2 runs (61 to 67 atoms): 1,839 to 2,559 s each on 32 vCPUs (AMD EPYC).", "def2-TZVPD single points in PySCF, in three functionals in SMD water (67 atoms): 1,619 s on 60 vCPUs (Intel Xeon)."]}